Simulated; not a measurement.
{"material": "amorphous SiO₂/largely crystalline HfO₂ with an oxide layer of 75% Pb and 25% Sc", "family": "dipole layers between amorphous silica and largely crystalline hafnia", "design": {"dopant": "Sc", "codopant": "Pb", "share": 75}, "added_cations_1e14_per_cm2": {"Pb": 5.44, "Sc": 1.81}, "method": "Learned potentials made this structure. NEP89 quenched the two films, and PET-MAD relaxed them, and then, with every mass set to 25 u, melted the middle of the stack at 5000 K, held it at 3200 K for 4.5 ps, cooled it to 1400 K in 9 ps and then to 100 K, and relaxed it. r²SCAN at 500 eV (PAW, Γ point, dipole correction) then relaxed it for up to 12 steps, towards 0.12 eV/Å. Atoms tagged 0 stayed where the potentials put them, and those tagged 2 moved as one body. The undoped stacks' and crystalline oxides' values were calculated beforehand in the DFT code, with the same PAW files. A threshold shift is the vacuum step of a blank, which is the same stack with a layer of HfO₂, less this stack's.", "check_against_measurements": "This method missed its check: for six elements, differences between mean shifts were 0.32 V off, where 0.25 was allowed and predicting no change gives 0.44. That supports a large change's direction, and not its size. The other quantities are unchecked. No measured shift was compared for Pb. Measured with Sc alone, in other stacks: −0.05 V for a whole film of its oxide, with fixed charge taken out (Adachi et al., ECS Transactions 11(4), 157, 2007).", "limits": "There is no silicon channel, gate metal or fixed charge, and the layer was put at the interface by hand. The potentials have no explicit long-range electrostatics. PET-MAD's energies favour large dipoles more than r²SCAN's do, so it probably exaggerates differences between layers. The slab's free faces can set its gap. The melt's height is fixed by an assumed volume for each oxide, which the added thickness mostly repeats.", "note": "This is one small glass. Its step scatters from glass to glass by 0.6 to 1.2 V, depending on the layer, so only the mean of many is a prediction. A state's shares are as the DFT code divides it among the atoms, and another division would give other shares.", "zero_of_the_shifts": "The blank only adds HfO₂ to HfO₂, which should shift nothing, yet its vacuum step lies 0.26 ± 0.05 V from that of the stack with no layer, for an unknown cause. So the zero of these shifts is unsure by about that much, and those from the blank were mostly more negative than the measured ones.", "threshold_shift_of_all_cells_V": {"mean": -0.781, "standard_error": 0.069, "cells": 127, "mean_from_the_stack_with_no_layer": -0.507}, "r2SCAN": {"vacuum_step_hafnia_less_silica_eV": -1.225, "slab_gap_eV": 3.149, "highest_filled_state_shares": {"O": 0.74, "Si": 0.02, "Hf": 0.02, "Pb": 0.21, "Sc": 0.01}, "lowest_empty_state_shares": {"O": 0.36, "Si": 0.02, "Hf": 0.0, "Pb": 0.62, "Sc": 0.0}, "threshold_shift_V": -0.67, "largest_force_left_eV_per_angstrom": 0.099, "dopants": {"Pb": {"effective_coordination_number": 3.5, "oxygen_bond_angstrom": 2.357, "share_of_its_oxygens_on_Si": 0.55, "share_of_its_oxygens_on_Hf": 0.59}, "Sc": {"effective_coordination_number": 4.52, "oxygen_bond_angstrom": 2.043, "share_of_its_oxygens_on_Si": 0.6, "share_of_its_oxygens_on_Hf": 0.5}}, "Si_O_Si_bridges": 39, "oxygens_on_one_Si": 18, "O_O_bonds": 0}, "structure_from_the_learned_potentials": {"cell_angstrom": [10.5, 10.5, 29.0], "elements": "O O O O Si Si O Si Si Si Si O O Si O O O O Si O O O Si O O O Si Si O Si Si Si Si O O O O Si O O O Si O Si O O O O Si O O O O O O Si Si O Si O O O O O Si O O O O Si O O Hf O O O O O O O O O O O O O O Hf O Hf O Hf O O Hf O O O O O Hf Hf O Hf O O O O O Hf O Hf Hf Hf O Hf O Hf O Hf O O O O O O Hf Hf Hf O Hf O O O Hf Hf Hf O O O O Hf Hf O O Pb O Pb O O O Pb Pb Sc O O Pb O O Sc Pb", "tags": "11100110101111110100100100100100010101110111101110000011010011101010010111211112112221122211221212112121222222211222121212121112221211212112111211111111111111111", "positions_angstrom": [[1.792, 9.276, 14.407], [1.225, 7.916, 16.493], [6.988, 3.016, 14.09], [1.158, 9.436, 7.109], [10.282, 9.322, 7.915], [7.415, 4.559, 14.54], [8.462, 1.601, 12.376], [3.871, 9.848, 6.423], [10.14, 1.598, 12.718], [7.702, 5.45, 6.375], [3.61, 0.297, 9.315], [5.217, 6.655, 13.113], [1.424, 6.03, 10.786], [0.678, 8.243, 14.963], [4.555, 9.264, 13.113], [0.186, 0.506, 11.597], [6.388, 6.367, 6.175], [1.748, 8.725, 11.052], [8.786, 3.986, 8.768], [4.925, 8.612, 6.253], [10.237, 4.574, 9.207], [4.45, 1.598, 8.745], [5.206, 7.167, 6.936], [5.862, 1.115, 12.414], [5.641, 7.363, 8.501], [8.546, 9.056, 5.335], [4.118, 7.735, 13.59], [4.771, 2.083, 7.231], [7.656, 3.997, 5.64], [1.273, 4.697, 9.778], [1.164, 9.407, 5.497], [3.706, 4.853, 7.831], [9.131, 0.048, 5.738], [4.794, 5.023, 9.098], [3.899, 6.18, 6.896], [7.991, 3.372, 10.023], [9.299, 10.493, 7.368], [7.13, 1.551, 13.392], [4.425, 10.366, 10.667], [3.829, 7.123, 10.422], [9.624, 7.906, 7.455], [1.005, 10.076, 10.558], [2.786, 7.184, 12.822], [6.712, 6.736, 12.522], [3.166, 1.009, 12.85], [0.422, 7.996, 5.089], [2.084, 0.522, 9.798], [6.421, 6.519, 10.894], [5.2, 6.476, 9.796], [3.931, 3.467, 7.0], [6.352, 2.299, 7.099], [4.395, 0.877, 6.188], [0.125, 0.099, 5.032], [2.744, 9.601, 5.238], [7.424, 8.104, 13.051], [3.499, 3.157, 16.406], [9.46, 7.758, 5.819], [2.44, 2.497, 15.378], [7.792, 2.586, 6.446], [8.871, 6.288, 5.599], [7.446, 5.417, 13.163], [7.324, 0.444, 14.509], [8.841, 4.584, 15.333], [8.246, 1.367, 5.456], [4.438, 0.18, 12.301], [8.867, 2.793, 7.657], [3.65, 4.733, 16.049], [2.251, 5.004, 8.53], [7.91, 5.144, 7.98], [2.418, 7.243, 11.239], [3.472, 9.816, 8.011], [10.384, 9.543, 9.494], [1.832, 1.388, 18.74], [8.497, 9.355, 20.296], [1.439, 9.399, 23.966], [9.823, 9.131, 15.465], [9.014, 7.816, 18.133], [6.633, 9.442, 16.561], [7.836, 4.168, 18.252], [6.682, 5.9, 23.968], [2.652, 2.391, 20.38], [10.006, 5.354, 17.809], [1.754, 7.648, 22.149], [9.497, 9.403, 23.916], [9.494, 5.908, 23.923], [0.968, 8.068, 19.056], [6.488, 5.003, 15.815], [5.534, 0.651, 23.537], [4.284, 4.158, 21.956], [8.126, 5.904, 22.446], [6.581, 7.022, 18.186], [4.94, 7.09, 19.692], [4.284, 0.651, 21.951], [7.01, 4.153, 22.153], [8.184, 5.943, 17.131], [7.009, 0.652, 22.152], [3.225, 5.916, 20.271], [4.24, 5.911, 23.914], [8.97, 10.429, 17.863], [0.014, 2.437, 19.058], [5.538, 4.152, 23.54], [5.187, 0.632, 19.973], [7.008, 7.652, 22.155], [3.685, 4.011, 19.72], [1.757, 0.651, 22.148], [9.536, 0.652, 21.962], [9.496, 2.402, 23.917], [6.683, 9.402, 23.968], [1.755, 4.154, 22.143], [2.872, 9.4, 22.432], [4.241, 9.403, 23.906], [9.144, 0.812, 19.698], [0.183, 9.335, 17.63], [0.292, 0.65, 23.543], [9.535, 4.154, 21.963], [5.534, 7.652, 23.541], [0.492, 5.64, 20.164], [0.292, 4.151, 23.544], [8.404, 5.754, 20.274], [0.289, 7.649, 23.547], [3.604, 0.336, 18.92], [1.438, 5.897, 23.967], [3.967, 7.475, 17.889], [1.439, 2.404, 23.96], [2.785, 3.173, 17.963], [1.444, 0.337, 16.959], [7.866, 8.932, 14.891], [2.875, 5.902, 22.435], [8.124, 9.402, 22.445], [4.241, 2.403, 23.905], [9.722, 4.231, 19.526], [6.683, 2.402, 23.964], [7.858, 7.176, 15.651], [5.628, 9.059, 19.76], [8.126, 2.402, 22.443], [9.891, 7.287, 19.961], [2.873, 2.404, 22.43], [6.917, 0.653, 18.98], [8.228, 2.643, 20.349], [9.537, 7.649, 21.962], [5.946, 5.847, 20.782], [6.693, 4.278, 19.869], [7.317, 9.052, 18.412], [4.284, 7.65, 21.953], [0.525, 0.006, 19.434], [1.82, 6.217, 17.964], [10.389, 1.023, 14.182], [0.443, 4.809, 14.622], [5.343, 2.727, 19.964], [0.219, 6.962, 14.151], [0.306, 3.066, 12.671], [3.994, 9.366, 16.623], [6.958, 1.873, 16.73], [4.939, 6.084, 16.59], [4.192, 7.577, 15.2], [1.825, 3.363, 10.436], [7.591, 1.315, 10.126], [5.056, 4.944, 18.552], [4.811, 2.228, 16.552], [1.688, 0.722, 14.839], [2.63, 3.299, 12.421]]}, "structure_after_r2SCAN": {"cell_angstrom": [10.5, 10.5, 29.0], "elements": "O O O O Si Si O Si Si Si Si O O Si O O O O Si O O O Si O O O Si Si O Si Si Si Si O O O O Si O O O Si O Si O O O O Si O O O O O O Si Si O Si O O O O O Si O O O O Si O O Hf O O O O O O O O O O O O O O Hf O Hf O Hf O O Hf O O O O O Hf Hf O Hf O O O O O Hf O Hf Hf Hf O Hf O Hf O Hf O O O O O O Hf Hf Hf O Hf O O O Hf Hf Hf O O O O Hf Hf O O Pb O Pb O O O Pb Pb Sc O O Pb O O Sc Pb", "tags": "11100110101111110100100100100100010101110111101110000011010011101010010111211112112221122211221212112121222222211222121212121112221211212112111211111111111111111", "positions_angstrom": [[1.517, 8.819, 14.252], [0.893, 7.352, 16.288], [6.749, 2.647, 13.95], [1.158, 9.436, 7.109], [10.282, 9.322, 7.915], [7.163, 4.176, 14.387], [8.292, 1.345, 12.251], [3.871, 9.848, 6.423], [9.941, 1.416, 12.676], [7.702, 5.45, 6.375], [3.584, 0.288, 9.297], [5.091, 6.336, 12.966], [1.266, 6.133, 10.601], [0.409, 7.753, 14.751], [4.434, 8.944, 13.026], [0.161, 0.431, 11.58], [6.388, 6.367, 6.175], [1.813, 8.737, 11.022], [8.786, 3.986, 8.768], [4.925, 8.612, 6.253], [10.243, 4.528, 9.158], [4.45, 1.598, 8.745], [5.206, 7.167, 6.936], [5.71, 0.782, 12.353], [5.641, 7.363, 8.501], [8.546, 9.056, 5.335], [3.992, 7.402, 13.464], [4.771, 2.083, 7.231], [7.656, 3.997, 5.64], [1.248, 4.712, 9.764], [1.164, 9.407, 5.497], [3.706, 4.853, 7.831], [9.131, 0.048, 5.738], [4.821, 4.972, 9.043], [3.899, 6.18, 6.896], [7.995, 3.347, 10.014], [9.299, 10.493, 7.368], [6.985, 1.188, 13.287], [4.366, 10.172, 10.574], [3.792, 7.042, 10.352], [9.624, 7.906, 7.455], [1.022, 10.06, 10.537], [2.656, 6.918, 12.69], [6.605, 6.418, 12.429], [3.0, 0.664, 12.72], [0.422, 7.996, 5.089], [2.06, 0.561, 9.773], [6.401, 6.342, 10.801], [5.174, 6.421, 9.744], [3.931, 3.467, 7.0], [6.352, 2.299, 7.099], [4.395, 0.877, 6.188], [0.125, 0.099, 5.032], [2.744, 9.601, 5.238], [7.297, 7.783, 12.951], [3.179, 2.62, 16.235], [9.46, 7.758, 5.819], [2.139, 1.986, 15.175], [7.792, 2.586, 6.446], [8.871, 6.288, 5.599], [7.278, 5.053, 13.026], [7.208, 0.077, 14.395], [8.551, 4.173, 15.24], [8.246, 1.367, 5.456], [4.305, -0.127, 12.221], [8.867, 2.793, 7.657], [3.323, 4.198, 15.875], [2.251, 5.004, 8.53], [7.91, 5.144, 7.98], [2.354, 7.197, 11.125], [3.472, 9.816, 8.011], [10.402, 9.512, 9.487], [1.407, 0.8, 18.546], [8.043, 8.748, 20.09], [0.958, 8.754, 23.745], [9.578, 8.672, 15.27], [8.605, 7.264, 17.964], [6.238, 8.972, 16.38], [7.452, 3.585, 18.022], [6.2, 5.256, 23.747], [2.201, 1.798, 20.171], [9.594, 4.903, 17.794], [1.272, 7.004, 21.928], [9.016, 8.759, 23.695], [9.012, 5.263, 23.702], [0.567, 7.432, 18.875], [6.164, 4.613, 15.597], [5.053, 0.006, 23.316], [3.803, 3.513, 21.735], [7.645, 5.26, 22.225], [6.147, 6.451, 17.97], [4.497, 6.496, 19.531], [3.803, 0.006, 21.73], [6.528, 3.508, 21.932], [7.816, 5.43, 16.961], [6.527, 0.008, 21.931], [2.784, 5.289, 20.049], [3.759, 5.266, 23.693], [8.573, 9.827, 17.647], [-0.41, 1.825, 18.843], [5.057, 3.508, 23.319], [4.775, 0.022, 19.796], [6.527, 7.008, 21.934], [3.284, 3.391, 19.518], [1.276, 0.006, 21.928], [9.055, 0.008, 21.741], [9.014, 1.758, 23.696], [6.202, 8.758, 23.747], [1.273, 3.51, 21.922], [2.391, 8.756, 22.211], [3.76, 8.759, 23.684], [8.724, 0.191, 19.487], [-0.202, 8.726, 17.448], [-0.19, 0.006, 23.322], [9.054, 3.51, 21.742], [5.052, 7.007, 23.32], [0.073, 4.981, 20.08], [-0.189, 3.507, 23.323], [7.94, 5.114, 20.076], [-0.192, 7.005, 23.326], [3.183, -0.258, 18.749], [0.957, 5.253, 23.746], [3.531, 6.888, 17.736], [0.957, 1.76, 23.739], [2.406, 2.57, 17.755], [1.064, -0.231, 16.783], [7.6, 8.528, 14.796], [2.393, 5.258, 22.214], [7.643, 8.758, 22.224], [3.76, 1.758, 23.684], [9.306, 3.594, 19.396], [6.201, 1.757, 23.743], [7.621, 6.759, 15.529], [5.194, 8.459, 19.585], [7.645, 1.757, 22.222], [9.492, 6.606, 19.744], [2.392, 1.759, 22.209], [6.509, 0.047, 18.798], [7.794, 2.022, 20.124], [9.055, 7.005, 21.741], [5.488, 5.206, 20.572], [6.274, 3.67, 19.617], [6.889, 8.467, 18.227], [3.802, 7.006, 21.732], [0.119, -0.61, 19.228], [1.447, 5.61, 17.767], [10.07, 0.765, 14.12], [0.187, 4.402, 14.571], [4.925, 2.101, 19.784], [-0.022, 6.501, 13.881], [0.086, 2.891, 12.685], [3.612, 8.861, 16.51], [6.649, 1.341, 16.595], [4.581, 5.584, 16.428], [3.983, 7.136, 15.056], [1.805, 3.45, 10.539], [7.474, 1.307, 9.956], [4.655, 4.318, 18.343], [4.491, 1.698, 16.376], [1.321, 0.232, 14.744], [2.531, 2.989, 12.526]]}, "run_times": ["melt and quench of 2 cells with the learned potential PET-MAD, 64 runs (161 atoms): 2,574 to 8,389 s each on 4 vCPUs (AMD EPYC, Intel Xeon).", "r²SCAN relaxation, 128 runs (161 atoms): 114 to 1,259 s each on 16 vCPUs (AMD EPYC, Intel Xeon).", "HSE06 single point, 4 runs (161 atoms): 429 to 962 s each on 16 vCPUs (AMD EPYC, Intel Xeon)."]}